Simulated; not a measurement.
{"formula": "HgCr2S4", "space_group": "Fd-3m", "property": "the optical frequencies, with the atoms that move in each", "method": {"name": "lattice dynamics at Γ, starting from the crystal as relaxed in revPBE+D3", "program": "our DFT code", "run_in": "revPBE+D3", "as_run": ["Our DFT code calculated the vibrations at Γ by perturbation theory in revPBE+D3, for the relaxed crystal, in its magnetic order."], "in_general": "The harmonic frequencies at the zone centre of the primitive cell are calculated in the ground state's own method and magnetic order, for a metal or an insulator. They leave out the longitudinal shift, anharmonicity and the rest of the zone, so they can't show that a crystal is stable. Against 15 or more crystals' measurements, r²SCAN's and HSE06's highest frequency was typically 2 or 3% off, more if soft. Our DFT code gives the force constants, or VASP the forces on displaced atoms, from which our own scripts take them. The scripts impose the crystal's symmetry and the acoustic sum rule, and find the modes.", "caveats": ["The ground state's runs didn't search the filling of the open d or f shell, so a state of lower energy, perhaps with a gap, may have been missed."]}, "notes": ["Our DFT code calculated the vibrations at Γ by perturbation theory in revPBE+D3, for the relaxed crystal, in its magnetic order."], "caution": "Some of these results are doubtful; see the notes after them.", "values": {"lowest_optical_vibration_at_Γ_in_cm⁻¹": 67, "highest_vibration_at_Γ_without_the_longitudinal_shift_in_cm⁻¹": 386}, "structure": {"origin_choice": 2, "cell": {"a": 10.193}, "sites": [["Hg", "8a", 0.125, 0.125, 0.125], ["Cr", "16d", 0.5, 0.5, 0.5], ["S", "32e", 0.2658, 0.2658, 0.2658]], "relaxed_in": "revPBE+D3", "starting_structure": "a calculated one from the Materials Project"}, "notes_on_the_results": {"notes": ["Optical vibrations at Γ in cm⁻¹, each with the element that has the largest share of its kinetic energy: 67 (×3, 96% Hg), 73 (×3, 46% Hg), 123 (×3, 55% Cr), 200 (×2, 73% Cr), 235 (×3, 100% S), 236 (×3, 65% Cr), 252 (×2, 100% S), 270 (×3, 99% S), 299 (×3, 55% S), 301 (×2, 73% S), 304 (83% Cr), 323 (×3, 54% Cr), 339 (×3, 97% S), 362 (×3, 68% S), 383 (83% S), 386 (100% S).", "Each element's frequency in cm⁻¹, if one of its atoms moved in every primitive cell, all in step, with the other atoms held, as a root mean square over sites and directions: Hg 88, Cr 251 and S 283. The root mean square of all the frequencies at Γ, with the three acoustic ones as zero, is 255 cm⁻¹."], "on_the_method": {"caveats": ["D3's coefficients change steeply with this crystal's size, which may have given it a false cell, energy, modulus or magnetic order."]}}, "run_times": {"this_calculation": ["Our DFT code, revPBE+D3 DFPT Γ-point phonons with their ground state (14 atoms, 7×7×7 k-mesh, spin-polarised): 2.4 min on 16 vCPUs (AMD EPYC)."]}}